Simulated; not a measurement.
{"formula": "Nb3Ge", "space_group": "Pm-3n", "property": "relaxed structure and ground state", "method": {"name": "LDA", "program": "dft", "in_general": "The crystal is relaxed with density functional theory in a plane-wave PAW code, using LDA, the local density approximation, with spin. DFT starts from a learned potential's guess (PET-MAD or PET-OMat) where that lies near the starting structure, and from the starting structure too where the guess goes far. A few collinear magnetic orders are tried wherever a moment survives, and the relaxation keeps the starting symmetry unless such an order lowers it. All this is at 0 K, for perfectly ordered crystals, without zero-point energy, spin–orbit coupling, a Hubbard U or long-range dispersion forces.", "caveats": ["Its PAW files were made for PBE, and in tests two programs' LDA formation energies typically differed by 0.01 eV per atom, and by 0.02 in oxides."]}, "values": {"volume_Å3_per_atom": 16.28, "density_g_per_cm3": 8.96, "formation_energy_eV_per_atom": -0.329, "band_gap_eV": 0.0, "magnetic_order": "none"}, "structure": {"cell": {"a": 5.069}, "sites": [["Nb", "6c", 0.25, 0, 0.5], ["Ge", "2a", 0, 0, 0]], "relaxed_in": "LDA", "starting_structure": "a calculated one from the Materials Project", "before_relaxation": {"space_group": "Pm-3n", "cell": {"a": 5.172}, "sites": [["Nb", "6c", 0.25, 0, 0.5], ["Ge", "2a", 0, 0, 0]]}}, "notes_on_the_results": {"notes": ["Relaxed Nb₃Ge: space group Pm-3n, 8 atoms in the primitive cell, 16.28 Å³ per atom, 8.96 g/cm³", "Neighbours: Nb has 10 Nb (2 at 2.53 and 8 at 3.10 Å) and 4 Ge at 2.83 Å. Ge has 12 Nb at 2.83 Å [icosahedron].", "Formation energy: −0.329 eV per atom, from bcc Nb (space group Im-3m) and Ge (space group Fd-3m).", "Magnetism: no moments. No lower state came from starting with parallel or opposed spins.", "Band gap (LDA): none, so it is a metal. The density of states at the Fermi level, averaged over about 0.1 eV, is 1.63 per eV per atom."]}, "run_times": {"this_calculation": ["LDA single point, 11 runs: from 5 s (8 atoms, 256 k-points, light settings) to 29 s (16 atoms, 128 k-points, spin-polarised, light settings) on 4 vCPUs (Intel Xeon), summing to 2.2 min.", "LDA relaxation (8 atoms, 500 k-points, 5 steps): 10 s on 4 vCPUs (Intel Xeon).", "LDA single point with band energies, 2 runs (8 atoms, 500 k-points, bands at 78 k-points): 9 s each on 4 vCPUs (Intel Xeon).", "Together these used 11 vCPU-minutes."]}}